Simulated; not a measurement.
{"material": "amorphous SiO₂/largely crystalline HfO₂ with an oxide layer of 75% Lu and 25% La", "family": "dipole layers between amorphous silica and largely crystalline hafnia", "design": {"dopant": "La", "codopant": "Lu", "share": 75}, "added_cations_1e14_per_cm2": {"La": 1.81, "Lu": 5.44}, "method": "Learned potentials made this structure. NEP89 quenched the two films, and PET-MAD relaxed them, and then, with every mass set to 25 u, melted the middle of the stack at 5000 K, held it at 3200 K for 4.5 ps, cooled it to 1400 K in 9 ps and then to 100 K, and relaxed it. r²SCAN at 500 eV (PAW, Γ point, dipole correction) then relaxed it for up to 12 steps, towards 0.12 eV/Å. Atoms tagged 0 stayed where the potentials put them, and those tagged 2 moved as one body. The undoped stacks' and crystalline oxides' values were calculated beforehand in the DFT code, with the same PAW files. A threshold shift is the vacuum step of a blank, which is the same stack with a layer of HfO₂, less this stack's.", "check_against_measurements": "This method missed its check: for six elements, differences between mean shifts were 0.32 V off, where 0.25 was allowed and predicting no change gives 0.44. That supports a large change's direction, and not its size. The other quantities are unchecked. No measured shift was compared for Lu.", "limits": "There is no silicon channel, gate metal or fixed charge, and the layer was put at the interface by hand. The potentials have no explicit long-range electrostatics. PET-MAD's energies favour large dipoles more than r²SCAN's do, so it probably exaggerates differences between layers. The slab's free faces can set its gap. The melt's height is fixed by an assumed volume for each oxide, which the added thickness mostly repeats.", "note": "This is one small glass. Its step scatters from glass to glass by 0.6 to 1.2 V, depending on the layer, so only the mean of many is a prediction. A state's shares are as the DFT code divides it among the atoms, and another division would give other shares.", "zero_of_the_shifts": "The blank only adds HfO₂ to HfO₂, which should shift nothing, yet its vacuum step lies 0.26 ± 0.05 V from that of the stack with no layer, for an unknown cause. So the zero of these shifts is unsure by about that much, and those from the blank were mostly more negative than the measured ones.", "threshold_shift_of_all_cells_V": {"mean": -0.294, "standard_error": 0.073, "cells": 128, "mean_from_the_stack_with_no_layer": -0.029}, "r2SCAN": {"vacuum_step_hafnia_less_silica_eV": -0.589, "slab_gap_eV": 4.132, "highest_filled_state_shares": {"O": 0.96, "Si": 0.0, "Hf": 0.04, "Lu": 0.0, "La": 0.0}, "lowest_empty_state_shares": {"O": 0.59, "Si": 0.05, "Hf": 0.1, "Lu": 0.14, "La": 0.12}, "threshold_shift_V": -0.438, "largest_force_left_eV_per_angstrom": 0.059, "dopants": {"La": {"effective_coordination_number": 5.11, "oxygen_bond_angstrom": 2.434, "share_of_its_oxygens_on_Si": 0.33, "share_of_its_oxygens_on_Hf": 0.67}, "Lu": {"effective_coordination_number": 4.95, "oxygen_bond_angstrom": 2.187, "share_of_its_oxygens_on_Si": 0.68, "share_of_its_oxygens_on_Hf": 0.32}}, "Si_O_Si_bridges": 39, "oxygens_on_one_Si": 18, "O_O_bonds": 0}, "structure_from_the_learned_potentials": {"cell_angstrom": [10.5, 10.5, 29.0], "elements": "O Si O Si O O O O O O Si O Si O O O O Si O Si O O O Si O O Si O O O O Si Si Si O O Si O Si O O O O O O O Si Si Si O Si O Si Si O Si O O O O Si O Si Si O O O O O O Si O O Hf O O O O O O O Hf O O Hf O O Hf Hf Hf Hf O O O O O Hf O O O O O Hf O Hf Hf Hf O Hf O Hf Hf O O O Hf O Hf Hf O O O O Hf O O O O O O Hf O O Hf O O Hf O O Hf Hf O O O Lu O Lu Lu Lu O O La O O O O Lu La O O Lu O O O", "tags": "10001100010110110101101110011001111100011100111000100111100001000000010011211212221112221112221121211221212112211211211221221222211222112112221111111111111111111111", "positions_angstrom": [[0.762, 3.58, 9.96], [8.499, 0.38, 6.376], [6.005, 5.307, 7.968], [9.253, 5.872, 6.91], [6.651, 1.804, 11.996], [6.862, 3.647, 9.938], [2.183, 1.842, 8.156], [8.112, 10.235, 7.819], [0.698, 2.908, 6.236], [6.42, 9.11, 9.488], [9.8, 2.844, 7.083], [9.131, 5.238, 10.148], [0.985, 2.091, 9.301], [5.594, 0.103, 7.349], [1.149, 1.109, 10.573], [0.145, 10.061, 12.499], [1.512, 9.627, 7.825], [7.144, 8.524, 10.818], [10.091, 1.973, 8.42], [9.493, 6.757, 9.753], [4.354, 4.03, 9.741], [7.318, 10.379, 5.364], [6.956, 1.125, 9.564], [3.793, 4.521, 11.208], [7.478, 9.708, 11.932], [7.854, 5.862, 6.078], [1.434, 7.113, 6.061], [2.016, 7.863, 12.293], [2.781, 8.244, 9.787], [1.994, 0.681, 5.796], [9.397, 4.352, 7.449], [2.054, 7.214, 10.831], [1.064, 0.848, 12.213], [9.97, 4.042, 10.882], [4.275, 9.443, 15.593], [8.347, 3.842, 14.924], [5.011, 2.874, 6.161], [5.503, 6.865, 5.86], [4.252, 7.87, 5.868], [8.634, 7.881, 10.566], [2.92, 5.852, 10.933], [0.412, 2.048, 13.125], [9.069, 6.907, 8.174], [4.816, 9.271, 5.152], [0.519, 7.024, 10.276], [5.07, 4.57, 12.235], [7.424, 2.286, 10.588], [2.5, 8.381, 8.217], [2.096, 2.129, 6.552], [8.59, 2.023, 6.353], [5.054, 8.008, 15.472], [5.71, 4.23, 5.58], [5.738, 3.947, 8.844], [8.73, 5.41, 14.956], [8.097, 6.267, 13.722], [6.806, 0.348, 12.873], [10.468, 4.667, 12.259], [1.685, 7.072, 7.681], [0.053, 6.23, 5.943], [9.991, 10.393, 6.07], [1.025, 9.971, 6.295], [2.88, 3.459, 12.08], [6.66, 10.376, 8.531], [6.28, 5.552, 6.367], [3.852, 8.416, 7.335], [5.303, 1.534, 5.279], [3.381, 3.003, 6.126], [5.571, 2.79, 7.705], [1.128, 8.597, 5.466], [8.939, 2.716, 10.993], [5.718, 0.02, 5.726], [2.946, 6.941, 5.376], [4.706, 3.23, 20.225], [7.87, 5.53, 18.324], [6.374, 9.232, 22.028], [7.567, 0.721, 14.251], [0.717, 3.0, 15.631], [6.371, 3.985, 22.029], [1.271, 6.991, 17.2], [8.124, 3.659, 23.84], [8.124, 8.911, 23.841], [4.622, 5.1, 22.323], [1.115, 9.637, 20.171], [5.383, 1.735, 17.648], [9.711, 3.522, 19.82], [9.872, 9.234, 22.024], [1.13, 1.217, 23.788], [8.122, 10.348, 22.314], [1.056, 5.12, 16.574], [2.826, 3.647, 19.686], [8.108, 8.295, 17.026], [9.876, 1.259, 21.833], [4.624, 1.217, 23.787], [2.87, 3.986, 22.03], [7.848, 2.166, 19.365], [9.898, 9.381, 18.053], [4.624, 10.347, 22.315], [4.674, 0.157, 20.141], [1.121, 3.657, 23.848], [1.57, 8.84, 14.729], [10.472, 1.825, 18.98], [6.373, 6.51, 21.838], [2.872, 7.763, 23.419], [8.452, 9.957, 20.101], [2.872, 2.51, 23.415], [4.719, 6.907, 18.424], [9.873, 2.513, 23.416], [9.709, 4.419, 18.025], [8.801, 0.665, 18.39], [1.118, 8.91, 23.842], [1.123, 5.098, 22.322], [9.853, 8.569, 19.941], [8.209, 4.824, 20.199], [2.875, 1.263, 21.827], [8.252, 6.168, 16.349], [0.879, 8.79, 16.558], [4.618, 3.657, 23.843], [2.852, 10.216, 19.296], [1.126, 1.855, 17.341], [9.876, 3.982, 22.029], [8.116, 1.22, 23.785], [2.112, 3.717, 17.685], [1.129, 6.47, 23.791], [1.121, 10.35, 22.314], [4.726, 7.496, 13.956], [2.877, 6.513, 21.835], [2.871, 9.238, 22.033], [9.872, 6.509, 21.838], [8.124, 6.469, 23.793], [3.66, 8.517, 18.692], [5.805, 1.781, 19.625], [6.371, 1.26, 21.829], [4.624, 8.907, 23.841], [6.374, 7.761, 23.42], [1.018, 4.367, 20.253], [9.074, 7.191, 18.763], [9.873, 7.765, 23.417], [3.663, 5.346, 19.012], [9.769, 1.131, 16.614], [6.371, 2.512, 23.413], [8.125, 5.099, 22.32], [4.623, 6.467, 23.797], [2.64, 1.732, 18.954], [6.119, 4.769, 17.852], [5.799, 0.498, 15.893], [2.545, 4.912, 15.287], [9.373, 2.026, 14.733], [1.35, 3.977, 13.654], [4.398, 2.088, 12.919], [7.382, 10.237, 17.31], [6.613, 8.396, 15.624], [10.239, 8.058, 13.326], [6.668, 7.344, 18.33], [9.583, 8.513, 15.618], [4.776, 2.268, 14.926], [10.386, 5.563, 14.899], [6.118, 6.234, 12.972], [4.484, 3.901, 16.599], [4.562, 6.813, 16.464], [1.887, 10.435, 17.351], [3.258, 9.203, 13.524], [5.251, 0.031, 13.197], [2.642, 0.668, 12.735], [6.174, 7.416, 11.378]]}, "structure_after_r2SCAN": {"cell_angstrom": [10.5, 10.5, 29.0], "elements": "O Si O Si O O O O O O Si O Si O O O O Si O Si O O O Si O O Si O O O O Si Si Si O O Si O Si O O O O O O O Si Si Si O Si O Si Si O Si O O O O Si O Si Si O O O O O O Si O O Hf O O O O O O O Hf O O Hf O O Hf Hf Hf Hf O O O O O Hf O O O O O Hf O Hf Hf Hf O Hf O Hf Hf O O O Hf O Hf Hf O O O O Hf O O O O O O Hf O O Hf O O Hf O O Hf Hf O O O Lu O Lu Lu Lu O O La O O O O Lu La O O Lu O O O", "tags": "10001100010110110101101110011001111100011100111000100111100001000000010011211212221112221112221121211221212112211211211221221222211222112112221111111111111111111111", "positions_angstrom": [[0.766, 3.543, 9.947], [8.499, 0.38, 6.376], [6.005, 5.307, 7.968], [9.253, 5.872, 6.91], [6.63, 1.74, 11.951], [6.853, 3.642, 9.942], [2.183, 1.842, 8.156], [8.112, 10.235, 7.819], [0.698, 2.908, 6.236], [6.422, 9.076, 9.438], [9.8, 2.844, 7.083], [9.114, 5.186, 10.097], [0.982, 2.061, 9.286], [5.594, 0.103, 7.349], [1.117, 1.006, 10.485], [0.074, 9.958, 12.4], [1.512, 9.627, 7.825], [7.126, 8.444, 10.757], [10.091, 1.973, 8.42], [9.484, 6.708, 9.737], [4.334, 3.981, 9.689], [7.318, 10.379, 5.364], [6.941, 1.126, 9.542], [3.747, 4.447, 11.148], [7.447, 9.625, 11.862], [7.854, 5.862, 6.078], [1.434, 7.113, 6.061], [1.986, 7.751, 12.235], [2.78, 8.218, 9.78], [1.994, 0.681, 5.796], [9.397, 4.352, 7.449], [2.047, 7.142, 10.771], [1.0, 0.732, 12.113], [9.965, 4.012, 10.849], [4.229, 9.299, 15.478], [8.3, 3.675, 14.679], [5.011, 2.874, 6.161], [5.503, 6.865, 5.86], [4.252, 7.87, 5.868], [8.632, 7.821, 10.558], [2.908, 5.785, 10.83], [0.347, 1.969, 12.955], [9.069, 6.907, 8.174], [4.816, 9.271, 5.152], [0.514, 6.965, 10.223], [5.015, 4.475, 12.18], [7.417, 2.272, 10.576], [2.5, 8.381, 8.217], [2.096, 2.129, 6.552], [8.59, 2.023, 6.353], [4.975, 7.85, 15.322], [5.71, 4.23, 5.58], [5.738, 3.947, 8.844], [8.687, 5.239, 14.764], [8.117, 6.128, 13.52], [6.744, 0.254, 12.777], [10.475, 4.684, 12.197], [1.685, 7.072, 7.681], [0.053, 6.23, 5.943], [9.991, 10.393, 6.07], [1.025, 9.971, 6.295], [2.819, 3.373, 11.968], [6.66, 10.376, 8.531], [6.28, 5.552, 6.367], [3.852, 8.416, 7.335], [5.303, 1.534, 5.279], [3.381, 3.003, 6.126], [5.571, 2.79, 7.705], [1.128, 8.597, 5.466], [8.932, 2.691, 10.973], [5.718, 0.02, 5.726], [2.946, 6.941, 5.376], [4.637, 3.021, 20.019], [7.791, 5.384, 18.11], [6.298, 9.077, 21.77], [7.482, 0.586, 14.17], [0.654, 2.811, 15.467], [6.295, 3.831, 21.771], [1.182, 6.791, 17.092], [8.048, 3.504, 23.582], [8.048, 8.756, 23.583], [4.546, 4.945, 22.065], [1.04, 9.439, 19.933], [5.312, 1.603, 17.442], [9.634, 3.337, 19.59], [9.796, 9.079, 21.766], [1.054, 1.062, 23.53], [8.046, 10.194, 22.057], [0.938, 4.922, 16.506], [2.747, 3.405, 19.502], [8.013, 8.13, 16.817], [9.8, 1.104, 21.576], [4.548, 1.062, 23.529], [2.794, 3.832, 21.772], [7.791, 1.993, 19.127], [9.814, 9.192, 17.858], [4.548, 10.192, 22.058], [4.62, -0.023, 19.902], [1.045, 3.502, 23.59], [1.5, 8.678, 14.611], [10.407, 1.655, 18.742], [6.297, 6.355, 21.58], [2.796, 7.608, 23.161], [8.373, 9.78, 19.867], [2.796, 2.356, 23.157], [4.684, 6.654, 18.259], [9.797, 2.358, 23.158], [9.654, 4.259, 17.791], [8.749, 0.478, 18.172], [1.042, 8.756, 23.584], [1.047, 4.943, 22.064], [9.781, 8.372, 19.732], [8.133, 4.636, 19.959], [2.799, 1.109, 21.569], [8.119, 5.956, 16.133], [0.783, 8.569, 16.416], [4.542, 3.502, 23.585], [2.808, 9.971, 19.08], [1.104, 1.616, 17.146], [9.8, 3.828, 21.771], [8.04, 1.066, 23.527], [2.042, 3.486, 17.508], [1.053, 6.315, 23.533], [1.046, 10.195, 22.056], [4.616, 7.38, 13.797], [2.801, 6.358, 21.577], [2.795, 9.083, 21.775], [9.796, 6.354, 21.58], [8.049, 6.314, 23.535], [3.631, 8.275, 18.518], [5.75, 1.604, 19.413], [6.295, 1.105, 21.571], [4.548, 8.752, 23.583], [6.298, 7.606, 23.162], [0.939, 4.186, 20.012], [8.992, 7.009, 18.539], [9.797, 7.611, 23.159], [3.554, 5.119, 18.82], [9.761, 0.873, 16.398], [6.295, 2.357, 23.155], [8.049, 4.944, 22.062], [4.547, 6.312, 23.539], [2.575, 1.495, 18.739], [5.97, 4.711, 17.735], [5.732, 0.372, 15.729], [2.467, 4.757, 15.202], [9.338, 1.85, 14.566], [1.306, 3.863, 13.588], [4.332, 1.974, 12.768], [7.313, 10.08, 17.088], [6.551, 8.184, 15.393], [10.199, 7.879, 13.184], [6.61, 7.198, 18.111], [9.516, 8.267, 15.441], [4.666, 2.133, 14.759], [10.336, 5.391, 14.802], [6.089, 6.143, 12.89], [4.356, 3.773, 16.423], [4.488, 6.644, 16.29], [1.836, 10.181, 17.174], [3.185, 9.104, 13.442], [5.184, -0.072, 13.044], [2.569, 0.565, 12.641], [6.158, 7.313, 11.272]]}, "run_times": ["melt and quench of 2 cells with the learned potential PET-MAD, 64 runs (164 atoms): 2,063 to 4,478 s each on 4 vCPUs (AMD EPYC, Intel Xeon).", "r²SCAN relaxation, 128 runs (164 atoms): 134 to 1,118 s each on 16 vCPUs (AMD EPYC, Intel Xeon).", "HSE06 single point, 4 runs (164 atoms): 460 to 933 s each on 16 vCPUs (AMD EPYC, Intel Xeon)."]}